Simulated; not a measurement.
{"formula": "In2TeO6", "space_group": "P321", "property": "point defect", "of": {"defect": "In on Te's site", "site": ["Te", "1a", 0, 0, 0]}, "method": {"name": "HSE06 supercell at one k-point, with the atoms held where r²SCAN left them after a search in PBEsol, and corrected for its size", "program": "VASP 6.6.1, with our DFT code for the band gap and the permittivities, and pydefect 0.10.1 for the correction"}, "notes": ["VASP then ran HSE06 on seven of the defect's structures and on the perfect cell, with the atoms held. Those are the states that were stable in r²SCAN or might become so, and the hybrid hasn't tested any other charge. The valence-band top is the perfect cell's highest level, moved by r²SCAN's step from its k-point to the true top, and the gap of 3.1 eV is HSE06's by our DFT code. These values leave out spin–orbit coupling, which hardly changes the ground state's gap.", "Each charge's spin was chosen at a k-point that splits degenerate levels, and in PBEsol unless another came close there, so a higher one may be the true one. Only the nearest neighbours are listed, so longer bonds may be left out.", "The remaining notes are on the crystal's structure and ground state.", "The gap of an oxide of Zn, Cd, In or tetravalent Sn in r²SCAN is often half the real one."], "caution": "Some of these results are doubtful; see the notes after them.", "structure": {"cell": {"a": 8.923, "c": 4.845}, "sites": [["In", "3e", 0.3698, 0, 0], ["In", "3f", 0.7065, 0, 0.5], ["Te", "1a", 0, 0, 0], ["Te", "2d", "1/3", "2/3", 0.4913], ["O", "6g", 0.0864, 0.2059, 0.2194], ["O", "6g", 0.1285, 0.5887, 0.2677], ["O", "6g", 0.2206, 0.46, 0.7148]], "relaxed_in": "r²SCAN", "starting_structure": "a calculated one from the Materials Project"}, "values": {"host_band_gap_eV": 3.09, "stable_charges": [2, 1, 0, -1, -2, -3], "transition_levels": [{"charges": "+2/+1", "above_valence_band_eV": 0.49, "below_conduction_band_eV": 2.6}, {"charges": "+1/0", "above_valence_band_eV": 0.78, "below_conduction_band_eV": 2.31}, {"charges": "0/-1", "above_valence_band_eV": 1.11, "below_conduction_band_eV": 1.98}, {"charges": "-1/-2", "above_valence_band_eV": 1.66, "below_conduction_band_eV": 1.42}, {"charges": "-2/-3", "above_valence_band_eV": 2.24, "below_conduction_band_eV": 0.84}]}, "ground_state": {"method": "r²SCAN", "program": "our DFT code", "energy_above_hull_meV_per_atom": 0, "magnetic_order": "none"}, "notes_on_the_results": {"notes": ["Charges from +3 to −3 were calculated, in a supercell of 81 atoms whose images lie 10.2 Å apart. There, at one mean-value k-point, away from Γ, VASP relaxed 24 defect structures with PBEsol, and then, with r²SCAN, the best at each charge that the defect held. A relaxation stops, often at its first step in the second functional, once it is predicted to gain under 4 meV more in the first or 8 meV in the second, and that gain is counted. One that runs out of steps may have up to 50 meV left. The size correction (after Kumagai and Oba) uses a static permittivity of 11.3 to 11.7 by axis. Of two sites it is on the one that is lowest at a charge of −3, by 0.27 eV in PBEsol. Its other charges were started only there, and on another site its levels may differ.", "As the Fermi level rises through the gap, the defect's charge goes from +2 to +1, then 0, then −1, then −2, then −3. (+2/+1) lies 0.49 eV above the valence-band top and 2.60 eV below the conduction-band bottom. (+1/0) lies 0.78 eV above the valence-band top and 2.31 eV below the conduction-band bottom. (0/−1) lies 1.11 eV above the valence-band top and 1.98 eV below the conduction-band bottom. (−1/−2) lies 1.66 eV above the valence-band top and 1.42 eV below the conduction-band bottom. (−2/−3) lies 2.24 eV above the valence-band top and 0.84 eV below the conduction-band bottom.", "Counting from the valence-band top, the study from r²SCAN's energies, in the same gap, has (+2/0) at 0.42 eV; (0/−1) at 1.18 eV; (−1/−2) at 1.97 eV; (−2/−3) at 2.41 eV.", "At a charge of −3, it has 6 O at 2.12 Å, where Te had 6 O at 1.92 Å. At a charge of −2, with one unpaired electron and 79% of the atoms' spin on one O, it has 6 O at 2.09 to 2.22 Å, where Te had 6 O at 1.92 Å. At a charge of −1, with two unpaired electrons and 88% of the atoms' spin on six O, it has 6 O at 2.07 Å, where Te had 6 O at 1.92 Å. At a charge of 0, with three unpaired electrons and 87% of the atoms' spin on six O, it has 6 O at 2.09 Å, where Te had 6 O at 1.92 Å. At a charge of +1, with two unpaired electrons and 83% of the atoms' spin on five O, it has 6 O at 2.00 to 2.31 Å, where Te had 6 O at 1.92 Å, and lies 0.4 Å off the site, and 2 O atoms have moved 0.5 to 0.7 Å off their sites, and two O have formed a bond of 1.40 Å.", "At a charge of +1, HSE06 leaves a force of 1.4 eV/Å, net of any in the perfect cell, on an atom, so that state might gain up to some tenths of an eV by relaxing.", "In the study in r²SCAN, the last hole at a charge of +2 and +1 is bound hardly more deeply, if at all, than one that traps itself in the perfect crystal, which gains 0.70 eV with its self-interaction avoided. So it may belong or pass to the host, and those charges may not be stable. HSE06 often makes so wide a gap too narrow, by a few tenths of an eV or, in the widest, by over 2 eV, so levels may lie further from one edge or both than is given, and one just inside the true gap may be missed.", "The remaining notes are on the crystal's structure and ground state.", "An estimate puts this formula's other structure higher. It rests on a stored DFT result in our DFT code's r²SCAN+rVV10, shifted by a fit to the scale of our DFT code's r²SCAN. Only the shift depends on a structure that a learned potential relaxed."], "on_the_method": {"known_error": "This sort of defect wasn't checked systematically, but donors' levels deeper than 0.1 eV were 0.3 eV from measured ones on average, and anion vacancies' 0.5 eV."}}, "run_times": {"this_property": ["Our DFT code, r²SCAN single point (27 atoms, 36 k-points): 20 s on 4 vCPUs (Intel Xeon 6975P-C).", "Our DFT code, HSE06 single point with band energies (27 atoms, 36 k-points, bands at 1 k-point): 66 s on 16 vCPUs (AMD EPYC).", "Our DFT code, r²SCAN single point with band energies (27 atoms, 72 k-points, bands at 4 k-points): 27 s on 4 vCPUs (Intel Xeon 6975P-C).", "Our DFT code, r²SCAN DFPT Γ-point phonons, permittivity and Born charges with their ground state (27 atoms, 45 k-points, further k-points of its own for the field's response): 2.2 min on 16 vCPUs (AMD EPYC).", "pydefect, finite-size charge corrections, 39 runs: 2 to 4 s each on 4 vCPUs, summing to 92 s.", "Its runs, timed or not, include those on the perfect crystal, and the semilocal search for the defect's structures."]}}